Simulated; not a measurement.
{"formula": "Ba2AlSn2", "space_group": "C2/m", "property": "plasma frequency and Fermi velocity", "method": {"name": "r²SCAN", "program": "The DFT code and BoltzTraP2 26.3.1", "known_error": "In our tests on 28 metals, its plasma frequencies missed the measured ones by 13% in the median and were mostly too high, most of all in the magnets Fe and FeSn, at 1.7 and 2.6 times the measured."}, "notes": ["BoltzTraP2 interpolated the bands from 1256 irreducible k-points. The sums over the Fermi surface are at 300 K, without spin–orbit coupling. The plasma frequency is Drude's, unscreened. All electrons are taken to have one mean free path λ, which isn't calculated. Correlations that make electrons heavier are left out."], "values": {"plasma_frequency_eV": 2.31, "rms_fermi_velocity_1e5_m_per_s": 4.09, "resistivity_times_mean_free_path_1e-16_ohm_m2": 40.2, "lowest_plasma_frequency_eV": 1.03, "highest_plasma_frequency_eV": 3.5, "resistivity_times_mean_free_path_along_best_axis_1e-16_ohm_m2": 18.4, "resistivity_times_mean_free_path_along_worst_axis_1e-16_ohm_m2": 175}, "structure": {"cell": {"a": 13.147, "b": 4.63, "c": 12.56, "beta": 108.87}, "sites": [["Ba", "4i", 0.0888, 0, 0.4065], ["Ba", "4i", 0.3058, 0, 0.8609], ["Al", "4i", 0.4193, 0, 0.1827], ["Sn", "4i", 0.0385, 0, 0.9045], ["Sn", "4i", 0.3502, 0, 0.3571]], "relaxed_in": "r²SCAN", "starting_structure": "a calculated one from the Alexandria database"}, "ground_state": {"method": "r²SCAN", "program": "dft", "energy_above_hull_meV_per_atom": 64, "magnetic_order": "none"}, "notes_on_the_results": {"notes": ["The plasma frequency is 3.50 eV along b, 1.64 at 7° from [101] and 1.03 at 4° from [10−1], with a root mean square of 2.31. On their own k-mesh, these sums have 0.44 states per eV and atom at the Fermi level.", "The resistivity times λ is 18.4 × 10⁻¹⁶ Ω m² along b, 68.8 at 12° from [101] and 175 at 9° from [10−1], with a harmonic mean of 40.2."]}, "run_times": {"this_property": ["r²SCAN single point with band energies, 7 runs (10 atoms, 144 k-points): from 13 s (bands at 320 k-points) to 67 s (bands at 1,256 k-points) on 16 vCPUs, summing to 3.4 min.", "BoltzTraP2, band interpolation and Boltzmann transport, 4 runs (10 atoms, 6 bands): from 3 s (61 irreducible k-points) to 6 s (1,256 irreducible k-points) on 4 vCPUs (AMD EPYC), summing to 15 s.", "Together these used 55 vCPU-minutes."]}}